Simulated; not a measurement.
{"formula": "Cs2HgI", "space_group": "Cmcm", "property": "band gap", "method": {"name": "HSE06, without phonons or spin–orbit coupling, but for the values that name the coupling", "program": "dft", "known_error": "In our tests HSE06 closed several narrow gaps, of up to 0.3 eV, and an optical one of 0.75 eV. A zero can also be false where the real crystal has a lower symmetry."}, "notes": ["The calculation keeps the crystal's symmetry, so it could miss a gap that needs orbitals or charges to order, or atoms to pair."], "values": {"band_gap_eV": 0.0, "band_gap_with_spin_orbit_eV": 0.0}, "structure": {"cell": {"a": 5.513, "b": 29.52, "c": 5.177}, "sites": [["Cs", "4c", 0, 0.0649, 0.25], ["Cs", "4c", 0, 0.3218, 0.25], ["Hg", "4c", 0, 0.473, 0.25], ["I", "4c", 0, 0.193, 0.25]], "relaxed_in": "r²SCAN+rVV10", "starting_structure": "a calculated one from the Alexandria database"}, "ground_state": {"method": "r²SCAN+rVV10", "program": "dft", "energy_above_hull_meV_per_atom": 58, "band_gap_eV": 0.0, "band_gap_with_spin_orbit_eV": 0.0, "magnetic_order": "none"}, "notes_on_the_results": {"notes": ["When HSE06 is made self-consistent with spin–orbit coupling, there is still no gap."]}, "run_times": {"this_property": ["HSE06 single point with band energies (8 atoms, 50 k-points, bands at 9 k-points): 49 s on 32 vCPUs (Intel Xeon).", "r²SCAN+SOC single point with band energies (8 atoms, 80 k-points, with a search for the band edges over many further k-points): 38 s on 16 vCPUs (Intel Xeon).", "HSE06+SOC single point with band energies (8 atoms, 50 k-points, bands at 1 k-point): 4.5 min on 32 vCPUs (Intel Xeon).", "r²SCAN single point, 2 runs (8 atoms): 7 s (32 k-points) and 22 s (224 k-points) on 4 vCPUs (AMD EPYC).", "r²SCAN single point with band energies (8 atoms, 120 k-points, bands at 116 k-points): 16 s on 16 vCPUs (AMD EPYC).", "Together these used 3.1 vCPU-hours."]}}